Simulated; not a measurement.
{"material": "amorphous Si₆₄Mg₃₆ oxynitride with 63% N", "family": "silicate glasses and oxynitrides", "design": {"base": "Si", "second": "Mg", "second_percent": 36, "third": null, "third_percent": 0, "fourth": null, "fourth_percent": 0, "nitrogen": 63}, "nominal_atomic_percent": {"Mg": 16.02, "N": 34.96, "O": 20.53, "Si": 28.48}, "method": "One cell of this glass, which learned potentials quenched from the melt and DFT then relaxed. One cell's values scatter about the glass's. Springs kept the hot anions from pairing. So fast a quench leaves more disorder than a real glass has, and the composition may really crystallise or unmix. VASP then calculated the cells in r²SCAN+rVV10 at one k-point, without spin. A learned potential proposes how the ions follow a strain or a field, and directions in which it slides are pinned. That can leave one cell's modulus a fifth too high. The moduli are Voigt's averages, an upper bound. Neighbours are counted within 1.32 times the cation's usual distance to its three nearest anions, and their means are over the cations. The mean bond length averages each kind of bond's median. The formation energy is from the elements' crystals and molecules, with no correction. The electrons' responses are plain r²SCAN's. The spectrum is of independent electrons on a finer mesh, with the empty bands raised by HSE06's shift. Tauc's line is fitted where α is 30,000 to 200,000 per cm, and no gap is given where it ends well below the cells' lowest transitions. The index is at 633 nm, from ε∞ in a finite field, with that spectrum's dispersion.", "check_against_measurements": {"summary": "Against measurements on dense films and bulk glasses of oxides and oxynitrides, this method's mean error, and its root-mean-square error in a change, were: density 1% low and 5% (45 cases); Young's modulus 18% low and 21% (29 cases); index 1% high and 3% (34 cases); dielectric constant κ 3% low and 37% (76 cases); Tauc gap 13% low and 23% (31 cases, and 1 with no value). Over amorphous materials of all sorts, they were 1% high and 2% for 50 bond lengths, and 1% high and 13% for 53 coordination numbers. No formation energy or thermal conductivity was compared.", "properties": {"density": {"bar": "met", "least_change_taken_as_resolved": "12%"}, "Young's modulus": {"bar": "missed, with an error in a change of 21% (23% among films), against a bar of 11% and 64% for predicting no change", "least_change_taken_as_resolved": "26%"}, "refractive index": {"bar": "missed, with an error in a change of 4.1% among films, against a bar of 3.5% and 19% for predicting no change", "least_change_taken_as_resolved": "7%"}, "dielectric constant κ": {"bar": "missed, with an error in a change of 37% (45% among films), against a bar of 15% and 90% for predicting no change", "least_change_taken_as_resolved": "45%"}, "Tauc gap": {"bar": "missed, with an error in a change of 23%, against a bar of 9% and 39% for predicting no change", "least_change_taken_as_resolved": "26%"}, "mean bond length": {"bar": "missed, with an error in a change of 2.7% among films, against a bar of 2% and 22% for predicting no change", "least_change_taken_as_resolved": "4%"}, "mean coordination number": {"bar": "missed, with an error in a change of 13% (15% among films), against a bar of 10% and 69% for predicting no change", "least_change_taken_as_resolved": "17%"}}}, "atoms_in_the_cell": {"Mg": 17, "N": 36, "O": 21, "Si": 29}, "density_g_per_cm3": 2.887, "youngs_modulus_gpa": 150.981, "mean_coordination": 4.239, "mean_bond_length_angstrom": 1.875, "formation_energy_ev_per_atom": -1.756, "bulk_modulus_gpa": 99.628, "shear_modulus_gpa": 60.517, "failures": [], "structure_from_the_learned_potential": {"cubic_cell_side_angstrom": 10.628, "positions_angstrom": {"Mg": [[8.599, 3.523, 4.752], [2.968, 6.004, 6.011], [3.658, 0.682, 5.594], [6.506, 4.304, 2.231], [2.141, 5.556, 9.021], [7.972, 7.79, 8.465], [2.018, 1.094, 0.844], [0.649, 8.024, 10.524], [4.3, 1.802, 2.612], [1.419, 10.485, 8.768], [0.703, 2.569, 6.91], [6.578, 5.426, 6.096], [6.701, 1.633, 0.062], [0.253, 7.161, 4.252], [4.939, 3.699, 7.802], [8.174, 7.324, 1.218], [6.397, 1.595, 6.32]], "N": [[7.577, 8.516, 5.163], [8.608, 4.147, 8.869], [2.348, 8.25, 6.433], [6.417, 3.796, 10.583], [1.127, 8.242, 8.555], [9.67, 6.525, 7.735], [3.598, 6.756, 8.227], [0.309, 5.719, 10.199], [9.77, 3.752, 6.473], [7.7, 2.625, 2.668], [8.136, 6.323, 10.096], [3.668, 9.61, 8.709], [7.015, 3.505, 6.313], [9.423, 9.093, 0.837], [0.859, 6.099, 5.992], [4.488, 3.954, 1.836], [5.089, 6.123, 10.51], [6.697, 6.398, 3.23], [4.901, 9.662, 5.927], [9.193, 7.686, 3.075], [0.383, 10.156, 3.131], [10.081, 2.279, 3.783], [4.055, 6.849, 2.303], [1.514, 7.888, 2.819], [3.224, 10.311, 2.018], [3.697, 4.015, 9.594], [1.799, 5.142, 1.814], [2.736, 1.38, 9.383], [8.551, 9.573, 7.627], [6.206, 5.473, 8.158], [5.133, 8.812, 0.574], [8.655, 5.799, 5.113], [5.612, 0.407, 9.527], [6.726, 0.56, 4.634], [4.419, 7.098, 4.994], [5.937, 0.64, 1.907]], "O": [[2.241, 2.142, 5.79], [8.625, 10.582, 2.994], [2.793, 4.288, 4.071], [8.734, 0.523, 9.787], [3.911, 4.279, 6.286], [5.533, 8.931, 3.286], [9.883, 4.013, 1.575], [1.246, 3.146, 0.058], [10.624, 0.891, 7.904], [2.629, 7.348, 0.402], [10.272, 8.38, 5.849], [0.749, 10.44, 10.575], [9.793, 1.417, 1.19], [5.958, 8.113, 8.818], [2.446, 2.403, 2.26], [9.51, 0.109, 5.411], [4.608, 1.606, 7.35], [4.405, 2.206, 4.524], [1.573, 3.756, 8.199], [8.135, 1.674, 7.593], [2.827, 9.709, 4.462]], "Si": [[0.592, 7.563, 6.996], [5.18, 7.151, 3.511], [4.158, 0.742, 8.69], [4.318, 7.328, 0.714], [8.365, 3.336, 7.357], [6.21, 9.61, 4.884], [3.678, 8.593, 5.454], [9.52, 5.633, 9.224], [0.586, 4.513, 0.738], [4.891, 9.887, 1.917], [4.793, 4.375, 0.192], [10.004, 0.648, 3.97], [7.152, 1.005, 3.083], [9.811, 0.05, 0.291], [3.318, 3.221, 5.208], [7.21, 4.922, 9.534], [9.634, 9.213, 2.512], [2.348, 3.017, 9.408], [2.369, 6.749, 1.998], [2.874, 3.95, 2.464], [8.916, 9.314, 6.017], [9.071, 0.451, 8.157], [9.897, 5.458, 6.32], [5.204, 9.413, 9.57], [9.406, 2.597, 2.266], [5.153, 6.589, 8.831], [2.029, 9.522, 3.038], [8.024, 7.08, 4.173], [2.809, 8.256, 8.061]]}}, "structure_relaxed_by_dft": {"cubic_cell_side_angstrom": 10.595, "positions_angstrom": {"Mg": [[8.549, 3.499, 4.736], [2.959, 5.97, 5.981], [3.624, 0.667, 5.584], [6.496, 4.294, 2.213], [2.134, 5.536, 8.988], [7.944, 7.748, 8.426], [1.978, 1.111, 0.845], [0.648, 8.025, 10.496], [4.288, 1.793, 2.596], [1.418, 10.441, 8.74], [0.683, 2.54, 6.902], [6.561, 5.423, 6.068], [6.7, 1.636, 0.065], [0.259, 7.133, 4.23], [4.961, 3.683, 7.768], [8.159, 7.297, 1.213], [6.343, 1.58, 6.296]], "N": [[7.555, 8.483, 5.143], [8.588, 4.128, 8.842], [2.338, 8.237, 6.409], [6.391, 3.778, 10.541], [1.116, 8.223, 8.523], [9.655, 6.496, 7.699], [3.586, 6.736, 8.194], [0.318, 5.718, 10.168], [9.725, 3.724, 6.446], [7.679, 2.62, 2.659], [8.121, 6.306, 10.06], [3.661, 9.581, 8.687], [6.958, 3.494, 6.317], [9.382, 9.064, 0.832], [0.86, 6.079, 5.953], [4.47, 3.933, 1.838], [5.075, 6.097, 10.476], [6.682, 6.369, 3.203], [4.893, 9.635, 5.931], [9.174, 7.652, 3.06], [0.393, 10.136, 3.118], [10.054, 2.287, 3.778], [4.039, 6.834, 2.301], [1.501, 7.877, 2.799], [3.222, 10.293, 2.002], [3.677, 4.003, 9.56], [1.788, 5.128, 1.815], [2.717, 1.373, 9.361], [8.529, 9.53, 7.609], [6.199, 5.465, 8.129], [5.139, 8.783, 0.573], [8.616, 5.759, 5.094], [5.606, 0.418, 9.491], [6.705, 0.559, 4.616], [4.424, 7.066, 4.991], [5.929, 0.637, 1.893]], "O": [[2.21, 2.116, 5.774], [8.604, 10.55, 2.981], [2.774, 4.281, 4.077], [8.689, 0.53, 9.768], [3.886, 4.255, 6.287], [5.516, 8.901, 3.281], [9.838, 4.026, 1.57], [1.233, 3.134, 0.063], [10.586, 0.886, 7.899], [2.623, 7.338, 0.394], [10.239, 8.351, 5.813], [0.75, 10.388, 10.546], [9.786, 1.429, 1.183], [5.946, 8.087, 8.788], [2.425, 2.393, 2.271], [9.487, 0.114, 5.399], [4.572, 1.609, 7.326], [4.386, 2.191, 4.518], [1.544, 3.743, 8.169], [8.087, 1.656, 7.569], [2.84, 9.676, 4.442]], "Si": [[0.592, 7.538, 6.966], [5.171, 7.118, 3.501], [4.142, 0.746, 8.672], [4.314, 7.305, 0.714], [8.327, 3.315, 7.336], [6.195, 9.581, 4.882], [3.681, 8.561, 5.444], [9.5, 5.614, 9.192], [0.581, 4.51, 0.736], [4.882, 9.859, 1.908], [4.77, 4.356, 0.193], [9.988, 0.658, 3.963], [7.135, 1.001, 3.069], [9.778, 0.054, 0.296], [3.294, 3.201, 5.207], [7.195, 4.905, 9.505], [9.615, 9.18, 2.504], [2.33, 3.007, 9.374], [2.358, 6.732, 1.989], [2.858, 3.941, 2.469], [8.888, 9.283, 5.996], [9.029, 0.446, 8.139], [9.874, 5.422, 6.288], [5.2, 9.39, 9.539], [9.382, 2.605, 2.262], [5.135, 6.566, 8.798], [2.033, 9.507, 3.02], [8.006, 7.047, 4.154], [2.798, 8.232, 8.039]]}}, "run_times": ["melt and quench on the learned potential PET-MAD-S 1.6, 6 runs (97 to 103 atoms): 5,450 to 7,848 s each on 4 vCPUs (AMD EPYC).", "r²SCAN+rVV10 relaxation in VASP, 6 runs (97 to 103 atoms): 172 to 270 s each on 16 vCPUs (AMD EPYC, Intel Xeon).", "r²SCAN response to a field in VASP, 4 runs (97 to 103 atoms): 498 to 594 s each on 16 vCPUs (AMD EPYC, Intel Xeon).", "r²SCAN+rVV10 force constants in VASP, 4 runs (97 to 103 atoms): 315 to 1,181 s each on 16 vCPUs (AMD EPYC, Intel Xeon).", "r²SCAN+rVV10 elastic constants in VASP, 6 runs (97 to 103 atoms): 499 to 957 s each on 16 vCPUs (AMD EPYC, Intel Xeon).", "HSE06 levels in VASP, 4 runs (97 to 103 atoms): 77 to 120 s each on 16 vCPUs (Intel Xeon).", "r²SCAN optical spectrum in VASP, 4 runs (97 to 103 atoms): 317 to 397 s each on 16 vCPUs (AMD EPYC, Intel Xeon)."]}